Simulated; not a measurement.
{"formula": "NaB(OH)4", "space_group": "P2_1/c", "property": "orbital make-up of the electronic states", "method": {"name": "r²SCAN+rVV10, with Löwdin's projections of the states", "program": "our DFT code", "known_error": "In our tests on 61 crystals, our DFT code and VASP agreed within 0.05 eV on a centre and 1 point on a share nine times in ten, but another choice of orbitals often changes a share by 10 to 60% of itself, and typically moves a centre by 0.1 eV, or by 0.3 for an early metal's d and 0.7 for a metal's p."}, "notes": ["Our DFT code projects the states on free atoms' orbitals, made orthogonal by Löwdin's method, and our own script averages over energy, so counts and shares are approximate.", "A shell's centre is the mean energy of the middle 80% of its filled states, over all its element's atoms, and its marks are the means around their 10% and 90% points. Its count includes its share of the bonds, so a formally empty shell has one too.", "What a shell has below the lowest energy that is counted, as in the 2s bands of N, O and F, is left out, so its count can be short.", "Energies are from the valence-band top, and states are counted down to −12 eV. A shell may have gaps between its marks, so its centre is a mean and needn't be a level. Weight in a distant band can pull a mark far out, and the centre too.", "The shares of the highest filled and the lowest empty state are means over any states that are degenerate with them. Those within 0.3 eV can differ, since a flatter band nearby can outweigh that state.", "The remaining notes are on the crystal's structure and ground state.", "The gap in r²SCAN+rVV10 is typically 20 to 30% too narrow, by our tests."], "caution": "Some of these results are doubtful; see the notes after them.", "values": {"filled_shells": {"H 1s": {"electrons_per_atom": 0.4, "centre_eV": -5.78, "lower_mark_eV": -7.6, "upper_mark_eV": -2.6}, "B 2p": {"electrons_per_atom": 1.1, "centre_eV": -5.08, "lower_mark_eV": -6.6, "upper_mark_eV": -2.4}, "O 2p": {"electrons_per_atom": 5.0, "centre_eV": -2.7, "lower_mark_eV": -6.6, "upper_mark_eV": -0.3}}, "shares_within_0.3_eV_of_the_valence_band_top_percent": {"O 2p": 98, "the rest": 2}, "shares_within_0.3_eV_of_the_conduction_band_bottom_percent": {"H 1s": 21, "O 2p": 4, "B 2p": 1, "the rest": 75}, "shares_of_the_highest_filled_state_percent": {"O 2p": 99, "the rest": 1}, "shares_of_the_lowest_empty_state_percent": {"H 1s": 20, "O 2p": 2, "the rest": 78}}, "structure": {"cell": {"a": 6.071, "b": 10.297, "c": 5.808, "beta": 112.44}, "sites": [["Na", "4e", 0.2438, 0.0205, 0.2521], ["H", "4e", -0.0255, 0.621, 0.9204], ["H", "4e", 0.1349, 0.6903, 0.4295], ["H", "4e", 0.3872, 0.0919, 0.8506], ["H", "4e", 0.489, 0.7521, 0.3599], ["B", "4e", 0.2763, 0.5918, 0.2244], ["O", "4e", 0.1422, 0.5983, 0.3858], ["O", "4e", 0.1421, 0.6458, 0.9747], ["O", "4e", 0.3323, 0.0457, 0.6909], ["O", "4e", 0.4917, 0.161, 0.1657]], "relaxed_in": "r²SCAN+rVV10", "starting_structure": "a measured one from the Crystallography Open Database"}, "ground_state": {"method": "r²SCAN+rVV10", "program": "our DFT code", "energy_above_hull_meV_per_atom": 0, "magnetic_order": "none"}, "notes_on_the_results": {"notes": ["The rest of the states lies in shells that aren't named, such as most elements' outer s, or in no orbital, as between the atoms. At the conduction-band bottom it is so large that the named shells are a poor description. Most metals' empty p shells aren't projected on, so their neighbours' counts and shares take in part of that weight.", "The remaining notes are on the crystal's structure and ground state.", "Its volume ends 6% smaller than in the measured structure from which it began. The calculation leaves out thermal and zero-point expansion."]}, "run_times": {"this_property": ["Our DFT code, r²SCAN+rVV10 single point with density of states (40 atoms, 75 k-points, 660-point k-mesh for the density of states): 56 s on 16 vCPUs (AMD EPYC)."]}}